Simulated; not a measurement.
{"material": "amorphous SiO₂/largely crystalline HfO₂ with an oxide layer of 75% Ba and 25% La", "family": "dipole layers between amorphous silica and largely crystalline hafnia", "design": {"dopant": "Ba", "codopant": "La", "share": 25}, "added_cations_1e14_per_cm2": {"Ba": 5.44, "La": 1.81}, "method": "Learned potentials made this structure. NEP89 quenched the two films, and PET-MAD relaxed them, and then, with every mass set to 25 u, melted the middle of the stack at 5000 K, held it at 3200 K for 4.5 ps, cooled it to 1400 K in 9 ps and then to 100 K, and relaxed it. r²SCAN at 500 eV (PAW, Γ point, dipole correction) then relaxed it for up to 12 steps, towards 0.12 eV/Å. Atoms tagged 0 stayed where the potentials put them, and those tagged 2 moved as one body. The undoped stacks' and crystalline oxides' values were calculated beforehand in the DFT code, with the same PAW files. A threshold shift is the vacuum step of a blank, which is the same stack with a layer of HfO₂, less this stack's.", "check_against_measurements": "This method missed its check: for six elements, differences between mean shifts were 0.32 V off, where 0.25 was allowed and predicting no change gives 0.44. That supports a large change's direction, and not its size. The other quantities are unchecked. No measured shift was compared for Ba.", "limits": "There is no silicon channel, gate metal or fixed charge, and the layer was put at the interface by hand. The potentials have no explicit long-range electrostatics. PET-MAD's energies favour large dipoles more than r²SCAN's do, so it probably exaggerates differences between layers. The slab's free faces can set its gap. The melt's height is fixed by an assumed volume for each oxide, which the added thickness mostly repeats.", "note": "This is one small glass. Its step scatters from glass to glass by 0.6 to 1.2 V, depending on the layer, so only the mean of many is a prediction. A state's shares are as the DFT code divides it among the atoms, and another division would give other shares.", "zero_of_the_shifts": "The blank only adds HfO₂ to HfO₂, which should shift nothing, yet its vacuum step lies 0.26 ± 0.05 V from that of the stack with no layer, for an unknown cause. So the zero of these shifts is unsure by about that much, and those from the blank were mostly more negative than the measured ones.", "threshold_shift_of_all_cells_V": {"mean": -1.266, "standard_error": 0.076, "cells": 128, "mean_from_the_stack_with_no_layer": -1.001}, "r2SCAN": {"vacuum_step_hafnia_less_silica_eV": -0.485, "slab_gap_eV": 3.875, "highest_filled_state_shares": {"Si": 0.0, "O": 0.89, "Hf": 0.01, "Ba": 0.03, "La": 0.07}, "lowest_empty_state_shares": {"Si": 0.15, "O": 0.64, "Hf": 0.03, "Ba": 0.12, "La": 0.06}, "threshold_shift_V": -0.919, "largest_force_left_eV_per_angstrom": 0.076, "dopants": {"Ba": {"effective_coordination_number": 5.19, "oxygen_bond_angstrom": 2.663, "share_of_its_oxygens_on_Si": 0.45, "share_of_its_oxygens_on_Hf": 0.45}, "La": {"effective_coordination_number": 4.44, "oxygen_bond_angstrom": 2.361, "share_of_its_oxygens_on_Si": 0.0, "share_of_its_oxygens_on_Hf": 0.78}}, "Si_O_Si_bridges": 46, "oxygens_on_one_Si": 4, "O_O_bonds": 0}, "structure_from_the_learned_potentials": {"cell_angstrom": [10.5, 10.5, 29.0], "elements": "Si O Si O O Si Si O Si O O O O Si O Si O O O O Si O Si O O Si Si Si O O O O Si O O Si O O O Si O O O Si O Si O O O O O O O Si Si O O O O O O O Si Si Si O Si O O Si O O O Hf O O O Hf Hf O Hf O O O O O O O O O O Hf O O O Hf O O O Hf O O O O O Hf O O O Hf O Hf O Hf Hf O Hf O O O O O Hf Hf O Hf Hf O O O Hf O Hf Hf O O Hf O O O Hf O Hf Hf O Ba O O Ba O Ba Ba O O O La O Ba Ba La O", "tags": "00001100011011111111101000011110101011010100110101001100111000000000110012211121221212212221111111212211222122122122121112221111221221122122211111111111111111111", "positions_angstrom": [[4.75, 7.036, 8.491], [2.42, 5.132, 5.745], [0.911, 1.338, 6.01], [9.968, 1.146, 5.241], [8.461, 0.392, 11.711], [7.244, 5.552, 9.217], [4.015, 5.354, 6.123], [6.361, 6.863, 8.701], [9.177, 10.267, 5.674], [9.982, 7.213, 9.014], [6.255, 9.394, 11.132], [8.077, 5.046, 7.844], [1.922, 4.003, 12.441], [4.33, 1.081, 10.855], [6.463, 4.363, 10.104], [0.856, 8.729, 11.501], [3.068, 4.405, 10.057], [8.336, 9.002, 9.811], [4.502, 0.924, 9.256], [1.36, 8.796, 9.902], [1.74, 4.802, 9.215], [4.184, 5.686, 7.732], [4.795, 8.632, 11.311], [8.884, 2.545, 7.956], [4.571, 6.675, 5.335], [6.017, 2.934, 6.098], [1.333, 4.062, 6.339], [7.51, 10.176, 10.533], [1.827, 8.127, 12.569], [7.068, 3.744, 12.747], [3.942, 10.112, 11.448], [9.097, 10.41, 7.314], [0.337, 3.955, 11.863], [2.568, 8.235, 5.354], [3.087, 2.034, 11.297], [8.727, 3.839, 6.982], [0.578, 10.321, 11.858], [7.129, 0.873, 9.497], [7.56, 3.459, 5.893], [9.033, 7.603, 10.22], [10.188, 4.301, 6.345], [5.631, 1.985, 11.34], [1.618, 2.688, 5.504], [0.97, 7.788, 8.707], [1.832, 6.389, 8.858], [10.002, 0.89, 11.32], [4.386, 8.223, 7.431], [10.325, 2.362, 11.902], [6.209, 0.022, 7.35], [9.958, 0.853, 9.73], [0.701, 8.116, 7.172], [10.209, 9.089, 5.154], [0.506, 4.419, 10.272], [3.175, 3.654, 11.469], [6.171, 10.5, 5.72], [0.667, 1.459, 7.61], [8.107, 6.286, 10.42], [4.569, 4.169, 12.116], [4.363, 7.712, 9.977], [5.818, 1.536, 5.258], [7.659, 10.104, 5.144], [1.819, 3.884, 7.86], [4.148, 8.184, 5.808], [5.887, 1.155, 8.459], [1.2, 8.951, 5.868], [4.926, 4.071, 5.705], [9.696, 1.158, 8.2], [5.078, 9.391, 5.218], [9.91, 7.916, 11.555], [6.05, 3.594, 11.546], [1.77, 10.483, 5.88], [5.759, 2.565, 7.668], [4.213, 7.908, 19.553], [4.265, 2.595, 23.432], [0.265, 9.598, 21.844], [6.647, 4.309, 20.094], [4.216, 0.817, 19.752], [5.32, 9.596, 19.674], [6.931, 7.845, 22.329], [1.372, 2.494, 18.088], [4.267, 6.094, 23.431], [3.122, 0.846, 23.854], [9.044, 5.771, 18.782], [5.564, 7.843, 23.801], [1.441, 7.854, 20.285], [0.267, 6.097, 21.843], [5.515, 9.597, 21.845], [6.534, 2.557, 18.062], [0.312, 4.345, 23.798], [8.041, 2.595, 22.04], [8.043, 6.095, 22.038], [2.707, 4.467, 18.149], [6.744, 7.749, 20.184], [9.057, 2.898, 18.697], [4.043, 4.405, 19.926], [5.207, 6.09, 19.652], [7.945, 4.169, 16.101], [1.544, 0.889, 20.209], [8.371, 4.345, 23.851], [0.312, 6.276, 19.619], [5.512, 2.596, 21.845], [3.123, 7.846, 23.853], [1.498, 6.221, 18.088], [1.578, 9.736, 18.074], [0.262, 2.594, 21.841], [9.516, 2.594, 23.428], [3.12, 4.346, 23.856], [5.823, 0.636, 14.79], [5.562, 4.344, 23.801], [9.519, 9.594, 23.432], [6.718, 0.923, 20.2], [9.516, 6.094, 23.428], [0.315, 0.846, 23.8], [7.726, 4.327, 18.051], [1.68, 4.345, 22.328], [2.793, 9.596, 22.041], [2.903, 0.896, 18.059], [5.515, 6.094, 21.844], [6.92, 9.557, 18.362], [9.748, 8.222, 18.972], [1.118, 4.356, 20.025], [8.373, 0.847, 23.856], [4.267, 9.595, 23.43], [6.93, 0.845, 22.33], [2.677, 4.296, 16.164], [0.516, 9.604, 19.764], [7.907, 7.592, 18.411], [4.255, 9.734, 17.741], [2.79, 2.596, 22.043], [2.794, 6.094, 22.041], [5.24, 2.672, 19.726], [5.563, 0.847, 23.803], [1.679, 0.844, 22.326], [3.168, 7.863, 17.426], [4.008, 5.988, 17.923], [8.042, 9.596, 22.047], [1.682, 7.845, 22.327], [3.952, 2.725, 18.102], [8.373, 7.842, 23.855], [0.314, 7.846, 23.799], [6.929, 4.345, 22.327], [8.175, 7.938, 16.442], [7.922, 1.028, 18.464], [0.233, 2.443, 19.7], [4.447, 7.783, 15.912], [8.066, 1.607, 14.218], [6.572, 6.067, 18.082], [9.615, 0.564, 19.462], [2.744, 10.097, 14.078], [10.025, 4.74, 12.955], [8.054, 5.762, 14.04], [0.748, 2.762, 15.592], [2.898, 1.179, 16.114], [1.829, 8.108, 15.905], [8.365, 0.512, 16.629], [10.322, 9.297, 16.288], [0.167, 0.352, 14.832], [4.913, 2.864, 15.754], [3.023, 6.432, 14.095], [6.101, 9.356, 16.036], [4.74, 7.858, 12.684]]}, "structure_after_r2SCAN": {"cell_angstrom": [10.5, 10.5, 29.0], "elements": "Si O Si O O Si Si O Si O O O O Si O Si O O O O Si O Si O O Si Si Si O O O O Si O O Si O O O Si O O O Si O Si O O O O O O O Si Si O O O O O O O Si Si Si O Si O O Si O O O Hf O O O Hf Hf O Hf O O O O O O O O O O Hf O O O Hf O O O Hf O O O O O Hf O O O Hf O Hf O Hf Hf O Hf O O O O O Hf Hf O Hf Hf O O O Hf O Hf Hf O O Hf O O O Hf O Hf Hf O Ba O O Ba O Ba Ba O O O La O Ba Ba La O", "tags": "00001100011011111111101000011110101011010100110101001100111000000000110012211121221212212221111111212211222122122122121112221111221221122122211111111111111111111", "positions_angstrom": [[4.75, 7.036, 8.491], [2.42, 5.132, 5.745], [0.911, 1.338, 6.01], [9.968, 1.146, 5.241], [8.452, 0.35, 11.683], [7.238, 5.57, 9.196], [4.015, 5.354, 6.123], [6.361, 6.863, 8.701], [9.177, 10.267, 5.674], [10.016, 7.141, 9.014], [6.324, 9.332, 11.028], [8.077, 5.046, 7.844], [1.804, 3.96, 12.37], [4.368, 1.092, 10.857], [6.362, 4.424, 10.005], [0.878, 8.81, 11.389], [3.026, 4.354, 10.033], [8.396, 9.003, 9.711], [4.503, 0.923, 9.252], [1.318, 8.901, 9.789], [1.734, 4.827, 9.19], [4.184, 5.686, 7.732], [4.866, 8.604, 11.279], [8.884, 2.545, 7.956], [4.571, 6.675, 5.335], [6.017, 2.934, 6.098], [1.333, 4.062, 6.339], [7.555, 10.156, 10.462], [1.96, 8.215, 12.328], [6.973, 4.027, 12.598], [4.056, 10.104, 11.441], [9.097, 10.41, 7.314], [0.236, 4.016, 11.753], [2.568, 8.235, 5.354], [3.083, 1.987, 11.322], [8.727, 3.839, 6.982], [0.607, 10.383, 11.78], [7.141, 0.88, 9.475], [7.56, 3.459, 5.893], [9.053, 7.606, 10.181], [10.188, 4.301, 6.345], [5.636, 2.08, 11.265], [1.618, 2.688, 5.504], [0.97, 7.788, 8.707], [1.878, 6.418, 8.863], [9.966, 0.917, 11.32], [4.386, 8.223, 7.431], [10.193, 2.444, 11.78], [6.209, 0.022, 7.35], [9.925, 0.844, 9.722], [0.701, 8.116, 7.172], [10.209, 9.089, 5.154], [0.453, 4.485, 10.181], [3.09, 3.613, 11.449], [6.171, 10.5, 5.72], [0.667, 1.459, 7.61], [8.103, 6.305, 10.406], [4.461, 4.183, 12.095], [4.347, 7.711, 9.955], [5.818, 1.536, 5.258], [7.659, 10.104, 5.144], [1.819, 3.884, 7.86], [4.148, 8.184, 5.808], [5.887, 1.155, 8.459], [1.2, 8.951, 5.868], [4.926, 4.071, 5.705], [9.696, 1.158, 8.2], [5.078, 9.391, 5.218], [9.938, 7.975, 11.506], [5.947, 3.711, 11.456], [1.77, 10.483, 5.88], [5.759, 2.565, 7.668], [3.96, 8.379, 19.092], [4.015, 3.054, 22.914], [0.015, 10.058, 21.325], [6.408, 4.764, 19.585], [3.977, 1.289, 19.302], [5.083, 10.064, 19.167], [6.681, 8.304, 21.811], [1.129, 2.969, 17.604], [4.018, 6.553, 22.913], [2.872, 1.305, 23.336], [8.782, 6.228, 18.293], [5.314, 8.303, 23.283], [1.189, 8.306, 19.76], [0.017, 6.556, 21.325], [5.266, 10.057, 21.327], [6.292, 2.991, 17.557], [0.062, 4.804, 23.28], [7.791, 3.054, 21.522], [7.794, 6.555, 21.52], [2.46, 4.91, 17.701], [6.499, 8.195, 19.668], [8.808, 3.348, 18.214], [3.804, 4.866, 19.429], [4.956, 6.56, 19.149], [7.711, 4.593, 15.653], [1.309, 1.338, 19.676], [8.122, 4.805, 23.333], [0.054, 6.724, 19.117], [5.263, 3.056, 21.327], [2.874, 8.306, 23.335], [1.222, 6.636, 17.59], [1.352, 10.162, 17.58], [0.012, 3.054, 21.322], [9.267, 3.054, 22.91], [2.871, 4.805, 23.338], [5.556, 1.014, 14.317], [5.313, 4.804, 23.283], [9.27, 10.054, 22.914], [6.479, 1.365, 19.689], [9.266, 6.554, 22.91], [0.065, 1.306, 23.282], [7.476, 4.772, 17.588], [1.43, 4.805, 21.809], [2.544, 10.056, 21.523], [2.656, 1.364, 17.629], [5.266, 6.554, 21.326], [6.69, 9.993, 17.864], [9.496, 8.681, 18.439], [0.886, 4.814, 19.527], [8.124, 1.307, 23.338], [4.017, 10.055, 22.912], [6.68, 1.305, 21.812], [2.471, 4.709, 15.715], [0.26, 10.051, 19.255], [7.657, 8.024, 17.911], [4.008, 10.227, 17.296], [2.541, 3.056, 21.524], [2.544, 6.554, 21.523], [5.002, 3.126, 19.226], [5.314, 1.306, 23.284], [1.43, 1.304, 21.808], [2.863, 8.358, 17.029], [3.725, 6.476, 17.452], [7.792, 10.055, 21.529], [1.432, 8.305, 21.809], [3.713, 3.174, 17.626], [8.123, 8.302, 23.337], [0.064, 8.306, 23.281], [6.68, 4.805, 21.809], [7.936, 8.327, 15.924], [7.688, 1.481, 17.991], [-0.017, 2.898, 19.198], [4.126, 8.313, 15.506], [7.926, 2.009, 13.921], [6.308, 6.513, 17.567], [9.376, 1.027, 18.978], [2.604, 10.396, 13.862], [9.925, 4.838, 12.813], [7.906, 6.178, 13.693], [0.568, 3.178, 15.101], [2.649, 1.637, 15.672], [1.529, 8.488, 15.492], [8.152, 0.906, 16.188], [10.043, 9.697, 15.805], [-0.106, 0.743, 14.339], [4.695, 3.248, 15.266], [2.966, 6.626, 13.966], [5.884, 9.75, 15.542], [4.961, 7.775, 12.611]]}, "run_times": ["melt and quench of 2 cells with the learned potential PET-MAD, 64 runs (161 atoms): 2,527 to 5,559 s each on 4 vCPUs (AMD EPYC, Intel Xeon).", "r²SCAN relaxation, 128 runs (161 atoms): 138 to 1,475 s each on 16 vCPUs (AMD EPYC, Intel Xeon).", "HSE06 single point, 4 runs (161 atoms): 414 to 770 s each on 16 vCPUs (AMD EPYC, Intel Xeon)."]}